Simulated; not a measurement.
{"series": "Core levels after adsorption of RuCp2 on bare Al₂O₃", "what_changes": "its form and face", "about": "These values are gathered from the members' own records, and the series may have further members that aren't given here. A pair of members is compared in the methods that have both. The methods disagree on it if two put it in opposite orders, each by more than any stated margin, and it's otherwise too close to tell if one is within that margin. Signs are counted likewise. A percentage is null where the mean size is within the margin. Agreement between methods doesn't show that they're right.", "quantities": [{"quantity": "Ru 3d5/2 binding energy from the clean face's vacuum level, in eV", "methods_and_checks": ["Plane-wave PAW DFT in VASP 6.6.1, as the difference of total energies with and without a core hole, corrected on a surface for the hole's periodic images. Each functional takes the same structure, which r²SCAN+rVV10 in our DFT code relaxed, mostly from a learned potential's proposal. Each element's binding energies are tied to one measured line, so the functionals' agreement on their size shows little, and it's their changes between members that test them. The runs have a frozen core, and on our test molecules r²SCAN's 2p shifts of Al, Si, P and S were on average 6 to 7% larger than all-electron PySCF's, by up to 0.6 eV, and some metals' were off by as large a share or more. A small shift whose initial- and final-state parts nearly cancel can be off by a larger one. A member with unlike atoms of an element gives the sort that its note names. Unless the quantity names an element, that atom can be of another element from one member to the next, as the one that binds comes first. Outside metals each face has its own zero, its vacuum level, so a change of binding energy between faces includes that of their potentials, and spectra wouldn't show it as it stands. Members can differ in their site and coverage, and their own records have the known errors."], "members": [{"member": "bare α-Al₂O₃(0001)", "note": "3d5/2 of Ru in RuCp2, bonded to 10 C, and to Al of the surface; its sort is unchecked against measurements", "r²SCAN": 286.3, "HSE06": 286.28, "PBEsol": 286.2}, {"member": "bare amorphous Al₂O₃", "note": "3d5/2 of Ru in RuCp2, bonded to 10 C, and to Al of the surface; its sort is unchecked against measurements", "r²SCAN": 288.0, "HSE06": 288.03, "PBEsol": 287.81}], "agreement": {"margin": 0.1, "all methods": {"on_each_member's_sign": {"agree": 2, "disagree": 0}, "on_each_pair's_order": {"agree": 1, "disagree": 0}}, "HSE06 against r²SCAN": {"on_each_member's_sign": {"agree": 2, "disagree": 0}, "on_each_pair's_order": {"agree": 1, "disagree": 0}, "mean_difference": 0.005, "mean_absolute_difference_as_percent_of_the_mean_size": 0.0, "mean_absolute_difference_in_changes_between_members_as_percent_of_their_mean_size": 2.9}, "PBEsol against r²SCAN": {"on_each_member's_sign": {"agree": 2, "disagree": 0}, "on_each_pair's_order": {"agree": 1, "disagree": 0}, "mean_difference": -0.145, "mean_absolute_difference_as_percent_of_the_mean_size": 0.1, "mean_absolute_difference_in_changes_between_members_as_percent_of_their_mean_size": 5.3}}}, {"quantity": "shift from free RuCp2's Ru bonded to 10 C, in eV", "methods_and_checks": ["Plane-wave PAW DFT in VASP 6.6.1, as the difference of total energies with and without a core hole, corrected on a surface for the hole's periodic images. Each functional takes the same structure, which r²SCAN+rVV10 in our DFT code relaxed, mostly from a learned potential's proposal. Each element's binding energies are tied to one measured line, so the functionals' agreement on their size shows little, and it's their changes between members that test them. The runs have a frozen core, and on our test molecules r²SCAN's 2p shifts of Al, Si, P and S were on average 6 to 7% larger than all-electron PySCF's, by up to 0.6 eV, and some metals' were off by as large a share or more. A small shift whose initial- and final-state parts nearly cancel can be off by a larger one. A member with unlike atoms of an element gives the sort that its note names. Unless the quantity names an element, that atom can be of another element from one member to the next, as the one that binds comes first. Outside metals each face has its own zero, its vacuum level, so a change of binding energy between faces includes that of their potentials, and spectra wouldn't show it as it stands. Members can differ in their site and coverage, and their own records have the known errors."], "members": [{"member": "bare α-Al₂O₃(0001)", "note": "3d5/2 of Ru in RuCp2, bonded to 10 C, and to Al of the surface; counted from free RuCp2's Ru bonded to 10 C; its sort is unchecked against measurements", "r²SCAN": 0.54, "HSE06": 0.51, "PBEsol": 0.48}, {"member": "bare amorphous Al₂O₃", "note": "3d5/2 of Ru in RuCp2, bonded to 10 C, and to Al of the surface; counted from free RuCp2's Ru bonded to 10 C; its sort is unchecked against measurements", "r²SCAN": 2.23, "HSE06": 2.26, "PBEsol": 2.1}], "agreement": {"margin": 0.1, "all methods": {"on_each_member's_sign": {"agree": 2, "disagree": 0}, "on_each_pair's_order": {"agree": 1, "disagree": 0}}, "HSE06 against r²SCAN": {"on_each_member's_sign": {"agree": 2, "disagree": 0}, "on_each_pair's_order": {"agree": 1, "disagree": 0}, "mean_difference": 0.0, "mean_absolute_difference_as_percent_of_the_mean_size": 2.2, "mean_absolute_difference_in_changes_between_members_as_percent_of_their_mean_size": 3.6}, "PBEsol against r²SCAN": {"on_each_member's_sign": {"agree": 2, "disagree": 0}, "on_each_pair's_order": {"agree": 1, "disagree": 0}, "mean_difference": -0.095, "mean_absolute_difference_as_percent_of_the_mean_size": 6.9, "mean_absolute_difference_in_changes_between_members_as_percent_of_their_mean_size": 4.1}}}, {"quantity": "C 1s binding energy from the clean face's vacuum level, in eV", "methods_and_checks": ["Plane-wave PAW DFT in VASP 6.6.1, as the difference of total energies with and without a core hole, corrected on a surface for the hole's periodic images. Each functional takes the same structure, which r²SCAN+rVV10 in our DFT code relaxed, mostly from a learned potential's proposal. Each element's binding energies are tied to one measured line, so the functionals' agreement on their size shows little, and it's their changes between members that test them. The runs have a frozen core, and on our test molecules r²SCAN's 2p shifts of Al, Si, P and S were on average 6 to 7% larger than all-electron PySCF's, by up to 0.6 eV, and some metals' were off by as large a share or more. A small shift whose initial- and final-state parts nearly cancel can be off by a larger one. A member with unlike atoms of an element gives the sort that its note names. Unless the quantity names an element, that atom can be of another element from one member to the next, as the one that binds comes first. Outside metals each face has its own zero, its vacuum level, so a change of binding energy between faces includes that of their potentials, and spectra wouldn't show it as it stands. Members can differ in their site and coverage, and their own records have the known errors."], "members": [{"member": "bare α-Al₂O₃(0001)", "note": "1s of C in RuCp2, bonded to H, 2 C and Ru; its sort is unchecked against measurements", "r²SCAN": 290.35, "HSE06": 290.4, "PBEsol": 290.44}, {"member": "bare amorphous Al₂O₃", "note": "1s of C in RuCp2, bonded to H, 2 C and Ru; its sort is unchecked against measurements", "r²SCAN": 291.86, "HSE06": 291.98, "PBEsol": 291.87}], "agreement": {"margin": 0.1, "all methods": {"on_each_member's_sign": {"agree": 2, "disagree": 0}, "on_each_pair's_order": {"agree": 1, "disagree": 0}}, "HSE06 against r²SCAN": {"on_each_member's_sign": {"agree": 2, "disagree": 0}, "on_each_pair's_order": {"agree": 1, "disagree": 0}, "mean_difference": 0.085, "mean_absolute_difference_as_percent_of_the_mean_size": 0.0, "mean_absolute_difference_in_changes_between_members_as_percent_of_their_mean_size": 4.6}, "PBEsol against r²SCAN": {"on_each_member's_sign": {"agree": 2, "disagree": 0}, "on_each_pair's_order": {"agree": 1, "disagree": 0}, "mean_difference": 0.05, "mean_absolute_difference_as_percent_of_the_mean_size": 0.0, "mean_absolute_difference_in_changes_between_members_as_percent_of_their_mean_size": 5.3}}}, {"quantity": "shift from free RuCp2's C bonded to H, 2 C and Ru, in eV", "methods_and_checks": ["Plane-wave PAW DFT in VASP 6.6.1, as the difference of total energies with and without a core hole, corrected on a surface for the hole's periodic images. Each functional takes the same structure, which r²SCAN+rVV10 in our DFT code relaxed, mostly from a learned potential's proposal. Each element's binding energies are tied to one measured line, so the functionals' agreement on their size shows little, and it's their changes between members that test them. The runs have a frozen core, and on our test molecules r²SCAN's 2p shifts of Al, Si, P and S were on average 6 to 7% larger than all-electron PySCF's, by up to 0.6 eV, and some metals' were off by as large a share or more. A small shift whose initial- and final-state parts nearly cancel can be off by a larger one. A member with unlike atoms of an element gives the sort that its note names. Unless the quantity names an element, that atom can be of another element from one member to the next, as the one that binds comes first. Outside metals each face has its own zero, its vacuum level, so a change of binding energy between faces includes that of their potentials, and spectra wouldn't show it as it stands. Members can differ in their site and coverage, and their own records have the known errors."], "members": [{"member": "bare α-Al₂O₃(0001)", "note": "1s of C in RuCp2, bonded to H, 2 C and Ru; counted from free RuCp2's C bonded to H, 2 C and Ru; its sort is unchecked against measurements", "r²SCAN": 0.26, "HSE06": 0.23, "PBEsol": 0.22}, {"member": "bare amorphous Al₂O₃", "note": "1s of C in RuCp2, bonded to H, 2 C and Ru; counted from free RuCp2's C bonded to H, 2 C and Ru; its sort is unchecked against measurements", "r²SCAN": 1.78, "HSE06": 1.81, "PBEsol": 1.65}], "agreement": {"margin": 0.1, "all methods": {"on_each_member's_sign": {"agree": 2, "disagree": 0}, "on_each_pair's_order": {"agree": 1, "disagree": 0}}, "HSE06 against r²SCAN": {"on_each_member's_sign": {"agree": 2, "disagree": 0}, "on_each_pair's_order": {"agree": 1, "disagree": 0}, "mean_difference": 0.0, "mean_absolute_difference_as_percent_of_the_mean_size": 2.9, "mean_absolute_difference_in_changes_between_members_as_percent_of_their_mean_size": 3.9}, "PBEsol against r²SCAN": {"on_each_member's_sign": {"agree": 2, "disagree": 0}, "on_each_pair's_order": {"agree": 1, "disagree": 0}, "mean_difference": -0.085, "mean_absolute_difference_as_percent_of_the_mean_size": 8.3, "mean_absolute_difference_in_changes_between_members_as_percent_of_their_mean_size": 5.9}}}, {"quantity": "shift from the substrate's own line, of a surface atom that the species has changed, in eV", "methods_and_checks": ["Plane-wave PAW DFT in VASP 6.6.1, as the difference of total energies with and without a core hole, corrected on a surface for the hole's periodic images. Each functional takes the same structure, which r²SCAN+rVV10 in our DFT code relaxed, mostly from a learned potential's proposal. Each element's binding energies are tied to one measured line, so the functionals' agreement on their size shows little, and it's their changes between members that test them. The runs have a frozen core, and on our test molecules r²SCAN's 2p shifts of Al, Si, P and S were on average 6 to 7% larger than all-electron PySCF's, by up to 0.6 eV, and some metals' were off by as large a share or more. A small shift whose initial- and final-state parts nearly cancel can be off by a larger one. A member with unlike atoms of an element gives the sort that its note names. Unless the quantity names an element, that atom can be of another element from one member to the next, as the one that binds comes first. Outside metals each face has its own zero, its vacuum level, so a change of binding energy between faces includes that of their potentials, and spectra wouldn't show it as it stands. Members can differ in their site and coverage, and their own records have the known errors."], "members": [{"member": "bare α-Al₂O₃(0001)", "note": "2p3/2 of surface Al bonded to 3 O, and to Ru of the species; its sort is unchecked against measurements", "r²SCAN": -0.46, "HSE06": -0.33, "PBEsol": -0.32}, {"member": "bare amorphous Al₂O₃", "note": "2p3/2 of surface Al bonded to 3 O, and to Ru of the species; its sort is unchecked against measurements", "r²SCAN": 0.19, "HSE06": 0.27, "PBEsol": 0.23}], "agreement": {"margin": 0.1, "all methods": {"on_each_member's_sign": {"agree": 2, "disagree": 0}, "on_each_pair's_order": {"agree": 1, "disagree": 0}}, "HSE06 against r²SCAN": {"on_each_member's_sign": {"agree": 2, "disagree": 0}, "on_each_pair's_order": {"agree": 1, "disagree": 0}, "mean_difference": 0.105, "mean_absolute_difference_as_percent_of_the_mean_size": 32.3, "mean_absolute_difference_in_changes_between_members_as_percent_of_their_mean_size": 7.7}, "PBEsol against r²SCAN": {"on_each_member's_sign": {"agree": 2, "disagree": 0}, "on_each_pair's_order": {"agree": 1, "disagree": 0}, "mean_difference": 0.09, "mean_absolute_difference_as_percent_of_the_mean_size": 27.7, "mean_absolute_difference_in_changes_between_members_as_percent_of_their_mean_size": 15.4}}}]}